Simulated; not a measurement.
{"formula": "C16H32O4", "space_group": "P-1", "property": "Bader charges", "method": {"name": "r²SCAN+rVV10, with Bader's analysis of the density", "program": "our DFT code", "known_error": "In our tests on over 100 crystals, our DFT code's and VASP's mean charges of an element differed by 0.01 e in the median, and by about 0.3 e at most, in perchlorates, where our DFT code's match a calculation with all the electrons."}, "notes": ["Sites are numbered by element in the order of the structure's list, and are given only where an element's atoms differ by 0.05 e or more.", "A Bader charge is not an oxidation state: in a salt it's usually smaller, and in an alloy it also counts how the atoms share the space.", "Our own script averages the atoms' charges, and gives any maximum of the density on a bond between two like atoms of a non-metal or metalloid to those atoms.", "The remaining notes are on the crystal's structure and ground state.", "In a crystal of molecules, the gap in r²SCAN+rVV10 was typically 35 to 45% narrower than by G₀W₀ in our tests."], "caution": "The crystal's structure or ground state is in some doubt; see the notes after the results.", "values": {"mean_charges_e": {"C": 0.24, "H": 0.02, "O": -1.13}, "charges_of_unlike_sites_e": {"C1": -0.06, "C2": -0.03, "C3": 1.03, "C4": 0.48, "C5": 0.1, "C6": -0.04, "C7": -0.02, "C8": 0.47, "H1": 0.05, "H2": 0.04, "H3": 0.01, "H4": 0.02, "H5": 0.0, "H6": 0.0, "H7": 0.04, "H8": 0.01, "H9": 0.02, "H10": 0.04, "H11": 0.04, "H12": 0.01, "H13": 0.0, "H14": 0.02, "H15": 0.04, "H16": -0.01}, "mean_basin_volumes_Å3": {"C": 8.3, "H": 6.8, "O": 13.3}}, "structure": {"cell": {"a": 5.797, "b": 7.922, "c": 9.142, "alpha": 99.62, "beta": 97.83, "gamma": 98.85}, "sites": [["C", "2i", 0.0271, 0.0679, 0.0569], ["C", "2i", 0.0698, 0.42, 0.2724], ["C", "2i", 0.0276, 0.1148, 0.6959], ["C", "2i", 0.13, 0.8941, 0.8296], ["C", "2i", 0.1643, 0.7035, 0.7948], ["C", "2i", 0.2701, 0.6531, 0.9406], ["C", "2i", 0.3349, 0.6878, 0.6814], ["C", "2i", 0.4079, 0.1872, 0.6357], ["H", "2i", -0.0507, 0.1242, 0.5821], ["H", "2i", 0.0779, 0.8378, 0.2209], ["H", "2i", 0.034, 0.5518, 0.3014], ["H", "2i", 0.1541, 0.385, 0.3745], ["H", "2i", 0.1464, 0.6549, 0.0208], ["H", "2i", 0.1944, 0.4216, 0.1928], ["H", "2i", 0.1984, 0.1534, 0.0734], ["H", "2i", 0.2592, 0.7168, 0.5745], ["H", "2i", 0.3052, 0.9766, 0.8702], ["H", "2i", 0.3081, 0.5214, 0.9161], ["H", "2i", 0.3251, 0.1912, 0.5215], ["H", "2i", 0.3715, 0.5554, 0.6606], ["H", "2i", 0.4347, 0.7414, 0.9953], ["H", "2i", 0.4596, 0.0599, 0.6362], ["H", "2i", 0.4355, 0.7111, 0.3291], ["H", "2i", 0.5035, 0.7772, 0.7232], ["O", "2i", 0.0328, 0.9368, 0.6889], ["O", "2i", 0.2517, 0.2208, 0.7399]], "relaxed_in": "r²SCAN+rVV10", "starting_structure": "a measured one from the Crystallography Open Database"}, "ground_state": {"method": "r²SCAN+rVV10", "program": "our DFT code", "energy_above_hull_meV_per_atom": 138, "magnetic_order": "none"}, "notes_on_the_results": {"notes": ["The remaining notes are on the crystal's structure and ground state.", "Its volume ends 11% smaller and its cell's a ends 7% shorter than in the measured structure from which it began. The calculation leaves out thermal and zero-point expansion."]}, "run_times": {"this_property": ["Our DFT code, r²SCAN+rVV10 single point with Bader charges (52 atoms, 96 k-points): 29 s on 16 vCPUs (Intel Xeon)."]}}